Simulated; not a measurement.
{"formula": "ZnPdBr6", "space_group": "C2/m", "property": "Bader charges", "method": {"name": "r²SCAN+rVV10, with Bader's analysis of the density", "program": "our DFT code", "known_error": "In our tests on over 100 crystals, our DFT code's and VASP's mean charges of an element differed by 0.01 e in the median, and by about 0.3 e at most, in perchlorates, where our DFT code's match a calculation with all the electrons."}, "notes": ["A Bader charge is not an oxidation state: in a salt it's usually smaller, and in an alloy it also counts how the atoms share the space.", "Our own script averages the atoms' charges, and gives any maximum of the density on a bond between two like atoms of a non-metal or metalloid to those atoms."], "caution": "The crystal's structure or ground state is in some doubt; see the notes after the results.", "structure": {"cell": {"a": 7.905, "b": 10.412, "c": 6.398, "beta": 110.46}, "sites": [["Zn", "2a", 0, 0, 0], ["Pd", "2c", 0, 0, 0.5], ["Br", "4i", 0.2693, 0, 0.3856], ["Br", "8j", 0.1285, 0.1659, 0.7929]], "relaxed_in": "r²SCAN+rVV10", "starting_structure": "a calculated one from the Alexandria database"}, "values": {"mean_charges_e": {"Zn": 1.08, "Pd": 0.69, "Br": -0.3}, "mean_basin_volumes_Å3": {"Zn": 11.4, "Pd": 14.1, "Br": 34.4}}, "ground_state": {"method": "r²SCAN+rVV10", "program": "our DFT code", "energy_above_hull_meV_per_atom": 64, "magnetic_order": "none"}, "notes_on_the_results": {"notes": ["The basins leave out 6% of the cell, where the density is under 0.001 electrons per bohr³.", "The remaining notes are on the crystal's structure and ground state.", "In our tests on compounds of Rh, Ir, Pd, Pt or Au with oxygen or a halogen, so narrow a gap in r²SCAN+rVV10 was typically 45 to 65% narrower than HSE06's, which may itself be too wide."]}, "run_times": {"this_property": ["Our DFT code, r²SCAN+rVV10 single point with Bader charges (8 atoms, 160 k-points): 35 s on 4 vCPUs (Intel Xeon)."]}}